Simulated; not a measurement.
{"material": "Fm-3m Au(111) on Pm-3m Pd₃Sn(111)", "family": "joints between two conductors", "design": {"substrate": "Pd3Sn", "film": "Au", "fit": 1}, "method": "One abrupt interface between two stoichiometric slabs in vacuum, at 0 K, with the film strained to the substrate. Indices are on the axes of each space group's standard setting. Each crystal was relaxed beforehand in r²SCAN+rVV10 in VASP. The learned potential PET-MAD ranked its faces and endings, and with D3 chose the arrangement, and but for magnetic metals and some other magnets set the film's thinning and inner displacements and each slab's far face, which DFT holds as they are. r²SCAN+rVV10 in our DFT code (PAW, 480 eV, dipole correction) relaxed up to 6 Å on each side of the interface, and the same atoms of each slab alone, for up to three pairs of endings. The values are those of the pair with the highest work of separation less the cost of its two cuts, which is the potential's less what the bare slabs gain in DFT.", "check_against_measurements": {"summary": "The works were compared with published values for 30 pairs. The 6 pairs of solid elements, whose values rest on estimated surface energies, were 0.27 J/m² off (root mean square), but the 24 of a metal on a carbide, nitride or boride, mostly measured as liquid drops and then raised by 28% (the median by which the solid metals' calculated surface energies exceed their liquids' measured surface tensions), were 1.3 J/m² too high on average, and their differences hardly beat predicting none (1.15 against 1.26 J/m²). The work functions of 41 faces, nearly all of elements, were 0.31 eV off, and 0.11 eV too low on average. Works between other compounds, and the distance, are unchecked. About a fifth of the library was added after this comparison: most of its magnets, ordered alloys and semimetals, every crystal of over 24 atoms, and those with Pr, Nd or a noble gas.", "properties": {"work of separation": {"bar": "missed, with an error in a change of 1.18 J/m², against a bar of 0.45 and 1.44 for predicting no change", "least_change_taken_as_resolved": "1.45 J/m²"}, "contact potential": {"bar": "missed, with an error in a change of 0.41 eV, against a bar of 0.30 and 0.82 for predicting no change", "least_change_taken_as_resolved": "0.45 eV"}}}, "warnings": ["Nothing tests how far the two crystals would react in time, or whether this interface could be grown. Other faces, endings or oxygen contents can give very different values."], "substrate": {"formula": "Pd3Sn", "space_group": "Pm-3m", "lattice_lengths_A": [3.993, 3.993, 3.993], "face": "(111)", "cells_in_the_ending": 1, "outer_planes_before_relaxing": "Pd₃Sn, Pd₃Sn at 2.3 Å", "on_the_relaxed_bare_face": "each element's outermost atom lies at a depth of 0.0 Å for Sn and 0.0 Å for Pd", "bare_work_function_eV": 4.73}, "film": {"formula": "Au", "space_group": "Fm-3m", "lattice_lengths_A": [4.112, 4.112, 4.112], "face": "(111)", "cells_in_the_ending": 1, "outer_planes_before_relaxing": "Au, Au at 2.4 Å", "note": "The lattice lengths are the unstrained crystal's, and the bare levels the strained film's.", "bare_work_function_eV": 5.38}, "fit": "4 cells of Au(111) on 1 of Pd₃Sn(111), with [1-10] along [10-1], in 27.6 Å² and 40 atoms; the film is strained by −2.9% and −2.9% in the plane and +3.9% along its normal", "values": {"work_of_separation_J_per_m2": 2.54, "shortest_distance_across_A": 2.86, "contact_potential_eV": 0.65}, "standard_errors": {}, "definitions": {"work_of_separation_J_per_m2": "The energy to part the interface into two relaxed slabs, with the film still strained.", "shortest_distance_across_A": "The shortest distance between an atom of the substrate and one of the film.", "contact_potential_eV": "The film's work function less the substrate's, on the bare faces that join."}, "search": ["the learned potential PET-MAD, with D3's dispersion, relaxed 32 placings, and has a work of separation of 2.53 J/m² for this one", "Pd₃Sn ends, before relaxing and in one cell of its face, in Pd₃Sn, Pd₃Sn at 2.3 Å"], "other_endings": [], "bonding": "shortest distance across 2.86 Å (Au–Pd, the film's atom first); contacts within 1.17 times their covalent radii and 0.7 Å of both atoms' shortest: Au–Pd 32.6 per nm² at 2.86–2.88 Å, Au–Sn 10.9 per nm² at 2.96–2.97 Å", "structure": {"cell_A": [[5.647, 0.0, 0.0], [-2.824, 4.89, 0.0], [0.0, 0.0, 34.56]], "symbols": "Pd Pd Pd Sn Pd Pd Pd Sn Pd Pd Pd Sn Pd Pd Pd Sn Pd Pd Pd Sn Au Au Au Au Au Au Au Au Au Au Au Au Au Au Au Au Au Au Au Au", "substrate_atoms": 20, "positions_from_the_learned_potential_A": [[4.24, 0.81, 6.61], [2.82, 3.26, 6.6], [1.41, 0.81, 6.6], [-0.0, 3.26, 6.51], [1.4, 2.45, 8.85], [-0.0, 4.89, 8.85], [-1.41, 2.45, 8.85], [-2.82, 4.89, 8.83], [-1.41, 4.08, 11.14], [-0.0, 1.63, 11.14], [1.41, 4.08, 11.14], [2.82, 1.63, 11.14], [4.23, 0.82, 13.42], [2.81, 3.25, 13.42], [1.42, 0.81, 13.41], [-0.0, 3.26, 13.46], [1.41, 2.43, 15.73], [0.01, 4.89, 15.73], [4.23, 2.45, 15.73], [2.82, 4.89, 15.64], [2.83, 3.18, 28.05], [1.41, 4.0, 25.51], [1.41, 2.37, 23.04], [2.82, 3.22, 20.56], [1.4, 4.05, 18.11], [0.0, 3.18, 28.05], [-1.41, 4.0, 25.51], [4.24, 2.37, 23.04], [0.0, 3.21, 20.59], [-1.4, 4.05, 18.11], [4.24, 0.74, 28.05], [2.83, 1.55, 25.51], [0.0, 4.82, 23.04], [4.24, 0.77, 20.57], [2.82, 1.61, 18.1], [1.42, 0.74, 28.05], [0.0, 1.55, 25.51], [2.83, 4.82, 23.04], [1.41, 0.77, 20.56], [-0.0, 1.62, 18.1]], "relaxed_positions_A": [[4.24, 0.81, 6.61], [2.82, 3.26, 6.6], [1.41, 0.81, 6.6], [-0.0, 3.26, 6.51], [1.4, 2.45, 8.85], [-0.0, 4.89, 8.85], [-1.41, 2.45, 8.85], [-2.82, 4.89, 8.83], [-1.41, 4.08, 11.14], [0.0, 1.63, 11.14], [1.41, 4.08, 11.14], [2.82, 1.63, 11.14], [4.23, 0.82, 13.42], [2.82, 3.25, 13.42], [1.43, 0.81, 13.42], [0.01, 3.25, 13.46], [1.42, 2.43, 15.73], [0.01, 4.89, 15.74], [4.23, 2.44, 15.74], [2.82, 4.88, 15.63], [2.81, 3.21, 28.03], [1.39, 4.02, 25.49], [1.39, 2.4, 23.02], [2.81, 3.23, 20.56], [1.4, 4.05, 18.1], [-0.02, 3.21, 28.03], [-1.43, 4.02, 25.49], [4.22, 2.4, 23.02], [-0.01, 3.23, 20.59], [-1.41, 4.06, 18.1], [4.22, 0.76, 28.03], [2.8, 1.58, 25.49], [-0.02, 4.84, 23.02], [4.23, 0.78, 20.56], [2.82, 1.62, 18.1], [1.39, 0.76, 28.03], [-0.02, 1.58, 25.49], [2.8, 4.84, 23.02], [1.4, 0.78, 20.56], [-0.0, 1.62, 18.1]], "largest_force_eV_per_A": 0.012}, "run_times": ["structure search with the learned potential PET-MAD and D3 (40 atoms): 91 s on 16 vCPUs (AMD EPYC).", "r²SCAN+rVV10 relaxation of a slab in our DFT code, 3 runs (20 to 40 atoms): 35 to 63 s each on 16 vCPUs (AMD EPYC).", "r²SCAN+rVV10 single point of a slab in our DFT code, 3 runs (20 to 40 atoms): 30 to 90 s each on 16 vCPUs (AMD EPYC, Intel Xeon)."]}